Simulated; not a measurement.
{"film": "amorphous In–Ga–Sn–Zn oxide (In:Ga:Sn:Zn = 2:1:1:2)", "defect": "a proton", "series": "Protons in whole cells of amorphous oxides, from film to film", "method": "Plane-wave PAW DFT in our DFT code, at the one k-point (¼, ¼, ¼) and at the film's own fixed lattice. r²SCAN found the structures, with the middle of a smooth cutoff at 330 eV in the searches and then at 540 eV. HSE06, DD-PBE0 and HISS are single points at those structures, at 510 eV. DD-PBE0 has 1/ε∞ = 0.259 of exact exchange, by the film's calculated ε∞, and HISS is a double range-separated hybrid. An even number of electrons was relaxed without spin, and then tested for a lower magnetic state in r²SCAN, but not in the hybrids. \"HSE06, relaxed\" has each structure converged again in HSE06. The search alone was at the k-point (½, ½, ½). A site is named by the metals about its O in the perfect film. The proton was relaxed from three starts on every O, and from more on the lower ones, with no anneal of the film. The hydride was relaxed in holes throughout the cell, and again about the lowest. A minimum or a hop wasn't kept if its atoms that move over 0.5 Å are 20 or more, and form a chain across the cell, and so join their own images. A glass can relax for good when it's disturbed. So at low or limiting minima the defect was undone and the film relaxed, and any gain of over 0.05 eV was added back there, and at each minimum that is nearer to that film than to the first. That test can miss a gain, so a low site may still owe some of its depth to one. It can also find a gain that a form hadn't taken, which puts that form too high. At −1, H was also searched throughout the cell as a hydroxyl beside two electrons that metals trap, mostly by drawing two metals together as the O between them made way, or by making room for a lone pair on any Sn, Sb or Ge. That search was at (¼, ¼, ¼), and passed over any form whose undoing left the glass itself lower. Each such form has its own correction for images. It had no hops, so how fast it arises is unknown. Hops between those minima were then tried in rounds, the likeliest to carry the flow first, by nudged elastic bands or from guessed saddles, and each saddle was converged and relaxed down both sides. It gets the lesser of their gains, and lies no lower than either. A converged elastic band also joins its own ends, at its top, and a low one that failed to was run longer, with twice the images. A band can step over a narrow saddle or a gain, or pass through a minimum or a hop that spans the cell, and so may join its ends too low. The search paired only minima whose O lie within 3.5 Å in the perfect film, and tried at most two hops between two O. But the film can shift two O together, so a last stage also allowed pairs whose O lie further apart, and any hop that was guessed to be low. It tried those that were likely to lower the way across, in up to six rounds. The long-range barrier is the top of the lowest way that was found from a site to its own periodic image, over the cell's lowest site, without the zero-point energy. The diffusivity D is that of one defect in equilibrium on the whole periodic network, as the mean of three axes. The search aims at the lowest way in any direction, so D is often that of one channel, which repeats from cell to cell. Rates are from harmonic transition-state theory with quantum modes and no thermal expansion, times Skodje and Truhlar's tunnelling factor for a parabolic barrier. A prefactor is one saddle's rate divided by exp(−barrier/kT), so it includes the zero-point energy, which the barrier leaves out. Every method's rate has r²SCAN's prefactor, in which any other mode within 15 cm⁻¹ of zero counts as 15. The modes are the whole cell's, at the search's settings. A site's share of the time includes its vibrations' free energy, and a rate from the lowest site counts only for that site's share. Only the sites and saddles that matter most were converged at 540 eV, and have their own hybrids and modes. The rest keep the search's energies, moved as those moved on average, though a hybrid can reorder them by a few tenths of an eV. A step's free energy is never taken as lower than that of either end. Where unconverged minima more than halved D in that way, the weightiest were converged too. A missed hop would make D too low, and a missed deeper site too high. A real film also has rarer and deeper sites than one cell, and other defects that trap, so fewer defects should move more slowly there. A formation energy has the Fermi level at the same method's conduction edge, with the atoms at rest, counts O from ½O₂ and H from ½H₂, and has Kumagai and Oba's correction for a charge's images, as the mean over the cell's converged structures at that charge. The level is the Fermi level at which the lowest forms that were found at the two charges tie, wherever they lie in the cell. It's counted from that edge, so one in the gap is negative. D at the edge is for the Fermi level at the conduction edge, if the proton freely becomes the cell's lowest hydride or, where that was searched, its lowest hydroxyl beside two trapped electrons, which are assumed not to move. It counts H's own three modes in each. A hydride can in fact hop, which may raise it by several decades where the (+1/−1) level is in the gap, while a lower form at −1 would lower it. A metal counts as bonded to O and to H within 2.65 and 2.45 Å for In, 2.35 and 2.2 Å for Ga, 2.6 and 2.35 Å for Sn and 2.5 and 2.25 Å for Zn. A bond to O is broken or made if it passes that by 0.15 Å on both sides.", "film's_making": "The film is modelled by 6 cubic and periodic cells of 145 atoms, with no surface and no hydrogen of their own. They're fully oxidised (In at +3, Ga at +3, Sn at +4, Zn at +2), so no cation dopes them, and they have no carriers. A learned potential cooled each from a melt, at 30 K/ps from 1,900 to 700 K, at no pressure. Its cations began mixed at random, and cells so small can't show whether they would separate. 1 more of this film's cells was dropped for beginning to crystallise. r²SCAN relaxed the cells to zero pressure, though a cube keeps a shear stress, mostly of 1 to 2 GPa, and aged them: it put a vacancy (neutral, and +2) or a proton at each O, or a hydride beside each metal atom, relaxed, undid that and relaxed again, and kept forms that were over 0.04 eV lower with no O–O or metal–metal bond. A wider search can still find lower ones. A sputtered or ALD film isn't made so, and its structure may differ.", "known_errors": "The following tests are of the same methods in amorphous In–Ga–Zn oxides, and not in this film. In six cells of different compositions, r²SCAN's search went on with more starts at every O and about 70% more hops, but within its limits on which minima it pairs. That moved the barrier by at most 0.04 eV (3%), and D at 300 °C by at most 0.4 of a decade. An anneal by a learned potential, of 32 ps at up to 900 K, then led to a deeper site in two, by 0.12 and 0.18 eV (9 and 15% of the barrier, and about a decade in D), or in all six, by up to 0.5, if changes that span the cell count. In 14 cells the lowest site and the two weightiest saddles were converged again in a cell eight times as large, in r²SCAN at the lower cutoff and with no new search. The heights of 27 saddles moved by 0.12 eV (root mean square; 9% of the mean barrier), and by up to 0.3, while 1 didn't converge. None of those cells was of lowered density. Some of a site's depth in a hybrid may be a gain of the film's that r²SCAN lacks. The remaining tests were of single hops in such films. At the full cutoff and with opposite finite differences, 12 hops' r²SCAN prefactors moved by 0.08 of a decade (root mean square; 20%), but the harmonic approximation itself wasn't tested. At the same structures, 31 r²SCAN barriers differed in VASP by 0.05 eV (root mean square; 6%). Against the RPA at the same structures, 36 barriers of defects with H were on average 12% lower in r²SCAN, and 7 to 8% in HSE06 and DD-PBE0, while HISS's scattered by 12%. For 24 of bare vacancies, the root mean square difference was 5% in HSE06 and DD-PBE0, 10% in r²SCAN and 14% in HISS.", "lab_check": "Nothing that this method gives for defects in this film has been checked against measurements. Against six measured amorphous oxides with Sn or Mg, HSE06's gaps were on average 31% too narrow, and HISS's and DD-PBE0's 12 and 15% off (root mean squares). What follows is of the same method in oxides of In, Ga and Zn alone. For H⁺ in crystalline In₂O₃, HSE06's diffusivity at 450 °C was 6 times the measured one, within our bar of 30 times, but its activation energy was 44% (0.21 eV) too high, which misses our bar of 25%. In amorphous InGaZnO₄, HSE06's diffusivity (a geometric mean of eight cells) was off from four measured ones by a factor of 12 (from the logarithms' root mean square), within the bar of 30, being about 12 times too low at 100 °C and 19 times too high at 400. Its activation energy was 54% (0.44 eV) over the slope through those four, which misses the bar of 25%, and the other methods' were 46 to 68% over. The search was widened after the first comparison, in which HSE06 had a factor of 14 and 61%. The four are from one study, by way of a later paper's figure, of films rich in H whose ratio we took to be 1:1:1, and don't lie on one line: deuterium's slope up to 200 °C is 0.89 eV, and H's from 300 °C is 1.29. In crystalline ZnO, where we set no bar as measured slopes disagree, HSE06's diffusivity at 300 °C was about 85 times two measured ones, which traps may lower. Models of films' anneals and transistors' drift that were built on like calculations have missed their tests against measurements.", "cell": {"name": "cell 2", "atoms": "In20 Ga10 Sn10 Zn20 O85", "side_Å": 12.06, "film's_density_g/cm³": 6.36, "defects_per_cm³": "6e+20"}, "search": "387 relaxations and 362 tried hops (2 of them in the last stage) gave 269 minima and 273 saddles that were kept. Of those, 6 sites and 13 tops were converged at 540 eV and kept, which in r²SCAN at 300 °C have 100% of the defect's time and 56% of the resistance. The main ones are given.", "lowest_sites": [{"site": "O 114 (InZn3)", "hydrogen": [{"nearest_O_Å": 0.975, "next_O_Å": 1.95, "between_those_O_Å": 2.91, "nearest_O's_metals": "Zn at 2.10 Å (5 O), Zn at 2.11 Å (5 O), In at 2.25 Å (5 O)", "Bader_charge_e": 0.58}], "film's_change": {"furthest_move": "Zn by 0.70 Å", "move_over_0.5_Å": "2 Zn and 2 O", "bonds_broken": "2 Zn–O", "bonds_made": "2 Zn–O"}, "over_the_lowest_eV": {"r²SCAN": 0.0, "HSE06": 0.0, "DD-PBE0": 0.0, "HISS": 0.0, "HSE06, relaxed": 0.0}, "share_of_the_defect's_time_in_r²SCAN": {"100 °C": "100%", "400 °C": "96%"}}, {"site": "O 114 (InZn3)", "hydrogen": [{"nearest_O_Å": 0.962, "next_O_Å": 2.48, "between_those_O_Å": 2.75, "nearest_O's_metals": "Zn at 2.09 Å (6 O), Zn at 2.09 Å (5 O), In at 2.18 Å (5 O)", "Bader_charge_e": 0.56}], "film's_change": {"furthest_move": "Zn by 1.61 Å", "move_over_0.5_Å": "1 Zn and 1 O", "bonds_broken": "2 Zn–O", "bonds_made": "3 Zn–O"}, "over_the_lowest_eV": {"r²SCAN": 0.13, "HSE06": 0.15, "DD-PBE0": 0.15, "HISS": 0.18, "HSE06, relaxed": 0.14}, "share_of_the_defect's_time_in_r²SCAN": {"100 °C": "0%", "400 °C": "2%"}}], "lowest_way_across_in_r²SCAN": {"steps": 36, "sites": "O 130 (In2SnZn), O 108 (In2SnZn), O 123 (In2Zn2), O 72 (GaSnZn), O 70 (Ga2Zn), O 63 (SnZn3), O 61 (In2Zn3), O 66 (InZn3), O 78 (InGaZn), O 116 (InGaSnZn), O 102 (GaSnZn), O 129 (Sn2Zn), O 125 (SnZn2), O 90 (InGaSn), O 89 (InGaZn2), O 67 (InZn3), O 77 (In2Zn2), O 114 (InZn3), O 130 (In2SnZn)"}, "limiting_steps": [{"step": "the proton moves to another O", "top": "a saddle", "sites": ["InSnZn", "InGaZn2"], "H_moves_Å": 2.73, "film's_change": {"furthest_move": "Zn by 0.65 Å", "move_over_0.5_Å": "1 Zn", "bonds_broken": "1 Zn–O", "bonds_made": "1 Zn–O"}, "hydrogen": [{"nearest_O_Å": 1.232, "next_O_Å": 1.28, "between_those_O_Å": 2.51, "nearest_O's_metals": "Ga at 1.86 Å (4 O), Zn at 2.03 Å (4 O), Zn at 2.15 Å (4 O)", "Bader_charge_e": 0.61}], "atoms_within_3.5_Å_of_the_moving_H_xyz": "H 0.00 0.00 0.00; O 0.70 0.95 0.35; O -0.70 -1.01 -0.36; Zn 1.67 -0.60 1.22; In -1.61 0.29 -1.82; Zn -1.67 -1.32 1.44; O 2.20 -1.46 -0.39; O 0.17 -1.13 2.42; Zn 1.20 2.06 -1.42; Ga 0.42 2.21 1.70; O -0.67 2.20 -1.74; O -2.72 1.16 -0.22; Sn -0.49 -2.72 -1.75; Zn 2.36 -0.97 -2.37; O -0.91 -1.23 -3.13", "imaginary_wavenumber_cm⁻¹": 1194, "over_the_lowest_site_eV": {"r²SCAN": 1.5, "HSE06": 1.57, "DD-PBE0": 1.59, "HISS": 1.76, "HSE06, relaxed": 1.56}, "prefactor_from_r²SCAN's_lowest_site_THz": {"100 °C": 5400.0, "200 °C": 1400.0, "300 °C": 680.0, "400 °C": 420.0}, "share_of_the_network's_resistance_in_r²SCAN": {"100 °C": "21%", "400 °C": "11%"}}, {"step": "the proton turns on its O", "top": "a saddle", "sites": ["InGaZn2"], "H_moves_Å": 1.98, "film's_change": {"furthest_move": "O by 0.56 Å", "move_over_0.5_Å": "1 O", "bonds_made": "2 Zn–O"}, "hydrogen": [{"nearest_O_Å": 0.963, "next_O_Å": 2.52, "between_those_O_Å": 3.46, "nearest_O's_metals": "Ga at 1.84 Å (4 O), Zn at 2.00 Å (4 O)", "Bader_charge_e": 0.57}], "atoms_within_3.5_Å_of_the_moving_H_xyz": "H 0.00 0.00 0.00; O -0.52 -0.15 0.80; Zn -0.14 1.28 -1.77; Zn 0.18 -1.89 1.49; Ga -0.90 1.16 2.03; O 1.06 -0.18 -2.28; O 2.60 0.08 -0.01; O -1.98 0.92 -1.50; O 0.76 -2.66 -0.14; In 1.95 1.86 0.82; O 0.64 2.72 -0.70; Zn 0.94 -2.17 -2.09; O 0.42 2.39 2.10; In -2.77 -1.02 -1.35; O -2.25 -2.61 -0.12; O 1.89 -1.68 2.37", "imaginary_wavenumber_cm⁻¹": 212, "over_the_lowest_site_eV": {"r²SCAN": 1.29, "HSE06": 1.29, "DD-PBE0": 1.3, "HISS": 1.31, "HSE06, relaxed": 1.29}, "prefactor_from_r²SCAN's_lowest_site_THz": {"100 °C": 6.0, "200 °C": 5.9, "300 °C": 5.9, "400 °C": 6.0}, "share_of_the_network's_resistance_in_r²SCAN": {"100 °C": "14%", "400 °C": "4%"}}, {"step": "the proton moves to another O", "top": "a saddle", "sites": ["InGaZn", "In2Sn"], "H_moves_Å": 1.52, "film's_change": {"furthest_move": "O by 0.68 Å", "move_over_0.5_Å": "2 O and 1 In", "bonds_broken": "1 In–O", "bonds_made": "3 Zn–O"}, "hydrogen": [{"nearest_O_Å": 1.222, "next_O_Å": 1.25, "between_those_O_Å": 2.46, "nearest_O's_metals": "Sn at 2.12 Å (6 O), In at 2.13 Å (5 O)", "Bader_charge_e": 0.58}], "atoms_within_3.5_Å_of_the_moving_H_xyz": "H 0.00 0.00 0.00; O 0.77 -0.91 0.27; O -0.89 0.81 -0.32; Ga -1.39 -0.47 -1.57; O -0.77 -0.17 2.29; In 1.38 1.73 1.03; Sn -0.69 -1.97 1.38; O 0.22 -0.44 -2.52; O -1.98 -1.85 -0.44; In 1.59 -1.83 -1.46; O 1.64 2.09 -1.14; In -2.08 1.41 1.55; Zn 0.15 1.92 -2.27; O -0.39 2.85 1.40", "imaginary_wavenumber_cm⁻¹": 980, "over_the_lowest_site_eV": {"r²SCAN": 1.4, "HSE06": 1.37, "DD-PBE0": 1.39, "HISS": 1.45, "HSE06, relaxed": 1.36}, "prefactor_from_r²SCAN's_lowest_site_THz": {"100 °C": 83.0, "200 °C": 35.0, "300 °C": 21.0, "400 °C": 15.0}, "share_of_the_network's_resistance_in_r²SCAN": {"100 °C": "13%", "400 °C": "6%"}}, {"step": "the proton turns on its O", "top": "a saddle", "sites": ["In2SnZn"], "H_moves_Å": 2.56, "film's_change": {"furthest_move": "O by 0.90 Å", "move_over_0.5_Å": "2 O and 1 Zn", "bonds_broken": "1 Zn–O", "bonds_made": "1 Sn–O and 1 Zn–O"}, "hydrogen": [{"nearest_O_Å": 0.971, "next_O_Å": 2.32, "between_those_O_Å": 3.15, "nearest_O's_metals": "In at 2.14 Å (6 O), Zn at 2.24 Å (5 O), Sn at 2.53 Å (6 O)", "Bader_charge_e": 0.56}], "atoms_within_3.5_Å_of_the_moving_H_xyz": "H 0.00 0.00 0.00; O 0.12 -0.70 -0.66; O 1.14 1.38 1.47; In 1.68 1.62 -0.58; In -1.56 -1.88 -0.05; O 1.25 -1.37 1.76; Zn 1.97 -1.83 -0.12; O -0.05 2.39 -1.49; Ga -0.39 1.58 2.51; O -2.79 -0.56 1.00; O -1.78 2.10 1.40; Zn -1.81 2.62 -0.58; Sn 0.71 -0.81 -3.11; O 1.79 0.88 -2.73; Zn -0.35 -1.70 2.94; O 3.38 0.41 -0.42", "imaginary_wavenumber_cm⁻¹": 262, "over_the_lowest_site_eV": {"r²SCAN": 1.31, "HSE06": 1.33, "DD-PBE0": 1.34, "HISS": 1.34, "HSE06, relaxed": 1.33}, "prefactor_from_r²SCAN's_lowest_site_THz": {"100 °C": 0.88, "200 °C": 0.9, "300 °C": 0.91, "400 °C": 0.93}, "share_of_the_network's_resistance_in_r²SCAN": {"100 °C": "2%", "400 °C": "1%"}, "sets_the_barrier_in": ["r²SCAN", "HSE06", "DD-PBE0", "HSE06, relaxed"]}, {"step": "the proton moves to another O, with its O–H bond whole at the top", "top": "a saddle", "sites": ["InZn3", "GaSnZn"], "H_moves_Å": 1.58, "film's_change": {"furthest_move": "In by 1.12 Å", "move_over_0.5_Å": "1 In, 4 Zn and 5 O", "bonds_broken": "2 In–O, 1 Ga–O and 3 Zn–O", "bonds_made": "3 In–O, 1 Ga–O and 3 Zn–O"}, "hydrogen": [{"nearest_O_Å": 0.995, "next_O_Å": 1.64, "between_those_O_Å": 2.53, "nearest_O's_metals": "Ga at 1.88 Å (4 O), In at 2.09 Å (5 O), Zn at 2.26 Å (5 O)", "Bader_charge_e": 0.62}], "atoms_within_3.5_Å_of_the_moving_H_xyz": "H 0.00 0.00 0.00; O 0.44 -0.56 0.69; O 0.18 1.00 -1.28; O -1.86 0.67 0.71; Ga 2.14 -0.15 -0.01; Zn -0.66 2.12 0.17; Zn -1.78 0.26 -1.48; In -0.16 -2.47 0.09; Zn -1.09 -0.03 2.27; O 0.87 2.15 1.40; O -1.56 -1.73 -1.51; O 2.36 -1.84 -0.73; O 3.01 1.32 -0.49; O 1.14 -1.00 -3.08; Sn 0.77 1.06 -3.23", "imaginary_wavenumber_cm⁻¹": 114, "over_the_lowest_site_eV": {"r²SCAN": 1.4, "HSE06": 1.34, "DD-PBE0": 1.35, "HISS": 1.33, "HSE06, relaxed": 1.34}, "prefactor_from_r²SCAN's_lowest_site_THz": {"100 °C": 3.5, "200 °C": 3.6, "300 °C": 3.6, "400 °C": 3.6}, "share_of_the_network's_resistance_in_r²SCAN": {"100 °C": "1%", "400 °C": "2%"}, "sets_the_barrier_in": ["HISS"]}], "long-range_barrier_eV": {"r²SCAN": 1.31, "HSE06": 1.33, "DD-PBE0": 1.34, "HISS": 1.33, "HSE06, relaxed": 1.33}, "its_range_across_methods": {"eV": 0.03, "percent_of_their_mean": 2}, "that_barrier_plus_the_lowest_site's_formation_energy_eV": {"r²SCAN": 0.02, "HSE06": 0.24, "DD-PBE0": 0.58, "HISS": 0.62, "HSE06, relaxed": 0.27}, "level_(+1/−1)_between_the_lowest_forms,_with_H⁻_alone_at_−1,_from_the_conduction_edge_eV": {"r²SCAN": 1.37, "HSE06": 1.25, "DD-PBE0": 0.91, "HISS": 0.86, "HSE06, relaxed": 1.2}, "that_level_with_the_lower_of_H⁻_and_a_hydroxyl_beside_two_trapped_electrons_eV": {"r²SCAN": 0.95, "HSE06": 0.77, "DD-PBE0": 0.44, "HISS": 0.4, "HSE06, relaxed": 0.71}, "methods_agree_on_that_one's_sign": true, "note_on_it": "In r²SCAN and HSE06 it rests on a shallow trap, whose electrons the band may take in a larger cell.", "diffusivity": {"100 °C": {"log10_of_D_in_cm²/s": {"r²SCAN": -18.6, "HSE06": -18.5, "DD-PBE0": -18.6, "HISS": -19.1, "HSE06, relaxed": -18.4}, "range_in_decades": 0.7, "log10_of_D_at_the_edge": "the same", "proton's_over_deuteron's_in_r²SCAN": 2.7}, "200 °C": {"log10_of_D_in_cm²/s": {"r²SCAN": -14.9, "HSE06": -14.8, "DD-PBE0": -14.9, "HISS": -15.3, "HSE06, relaxed": -14.8}, "range_in_decades": 0.6, "log10_of_D_at_the_edge": "the same", "proton's_over_deuteron's_in_r²SCAN": 2.2}, "300 °C": {"log10_of_D_in_cm²/s": {"r²SCAN": -12.5, "HSE06": -12.5, "DD-PBE0": -12.5, "HISS": -12.9, "HSE06, relaxed": -12.4}, "range_in_decades": 0.5, "log10_of_D_at_the_edge": "the same", "proton's_over_deuteron's_in_r²SCAN": 1.9}, "400 °C": {"log10_of_D_in_cm²/s": {"r²SCAN": -10.8, "HSE06": -10.8, "DD-PBE0": -10.9, "HISS": -11.2, "HSE06, relaxed": -10.7}, "range_in_decades": 0.4, "log10_of_D_at_the_edge": "the same", "proton's_over_deuteron's_in_r²SCAN": 1.8}}, "Arrhenius_fit_of_D": {"activation_energy_eV": {"r²SCAN": 1.29, "HSE06": 1.28, "DD-PBE0": 1.29, "HISS": 1.31, "HSE06, relaxed": 1.27}, "log10_of_D0_in_cm²/s": {"r²SCAN": -1.2, "HSE06": -1.2, "DD-PBE0": -1.2, "HISS": -1.3, "HSE06, relaxed": -1.2}}, "notes": ["The defect was undone at 59 minima of charge +1, and the film gained under 0.05 eV at each.", "At 1 of the converged sites and tops the run in relaxed HSE06 failed or moved away, so the HSE06 single point stands in, plus the others' mean change on relaxing."], "run_times": ["rough r²SCAN relaxations of a search, in our DFT code, 65 runs (145 atoms): 42 to 203 s each on 4 vCPUs (AMD EPYC, AMD EPYC 9755, Intel Xeon).", "rough r²SCAN searches for saddles, from guesses or nudged elastic bands, with their descents, in our DFT code, 354 runs (146 atoms): 91 to 3,139 s each on 4 vCPUs (AMD EPYC, Intel Xeon).", "r²SCAN relaxation and single point, in our DFT code, 6 runs (146 atoms): 115 to 506 s each on 8 vCPUs (AMD EPYC, Intel Xeon).", "single points in HSE06, DD-PBE0, HISS, with the search for lower states, in our DFT code, 19 runs (146 atoms): 36 to 53 s each on one H100.", "HSE06 relaxation and single point, in our DFT code, 6 runs (146 atoms): 21 to 25 s each on one H100.", "the whole cell's rough r²SCAN force constants, by finite differences, in our DFT code, 18 runs (146 atoms): 105 to 238 s each on one H100.", "r²SCAN saddle search and single point, in our DFT code, 13 runs (146 atoms): 137 to 546 s each on 8 vCPUs (AMD EPYC, AMD EPYC 9755, Intel Xeon).", "HSE06 saddle search and single point, in our DFT code, 12 runs (146 atoms): 26 to 41 s each on one H100.", "the whole cell's rough r²SCAN force constants, by finite differences, in our DFT code (146 atoms): 2,327 s on 16 vCPUs (AMD EPYC 9755).", "the molecule H₂ in each method, in our DFT code (2 atoms): 61 s on one H200."]}